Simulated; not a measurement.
{"formula": "HfZrBi4", "space_group": "P2/m", "property": "Bader charges", "method": {"name": "r²SCAN+rVV10, with Bader's analysis of the density", "program": "our DFT code", "known_error": "In our tests on over 100 crystals, our DFT code's and VASP's mean charges of an element differed by 0.01 e in the median, and by about 0.3 e at most, in perchlorates, where our DFT code's match a calculation with all the electrons."}, "notes": ["A Bader charge is not an oxidation state: in a salt it's usually smaller, and in an alloy it also counts how the atoms share the space.", "Our own script averages the atoms' charges, and gives any maximum of the density on a bond between two like atoms of a non-metal or metalloid to those atoms.", "Electrons between the atoms, as in an electride, count as an atom's unless the density has a maximum there.", "The values leave out spin–orbit coupling."], "structure": {"cell": {"a": 5.847, "b": 3.352, "c": 8.969, "beta": 102.44}, "sites": [["Hf", "1a", 0, 0, 0], ["Zr", "1e", 0.5, 0.5, 0], ["Bi", "2m", 0.2367, 0, 0.7163], ["Bi", "2n", 0.2599, 0.5, 0.2825]], "relaxed_in": "r²SCAN+rVV10", "starting_structure": "a calculated one from the Alexandria database"}, "values": {"mean_charges_e": {"Hf": 0.84, "Zr": 0.96, "Bi": -0.45}, "mean_basin_volumes_Å3": {"Hf": 19.9, "Zr": 18.8, "Bi": 33.2}}, "ground_state": {"method": "r²SCAN+rVV10", "program": "our DFT code", "energy_above_hull_meV_per_atom": 147, "magnetic_order": "none"}, "notes_on_the_results": {"notes": ["The remaining notes are on the crystal's structure and ground state.", "Another structure of this formula, one from OQMD in space group I422, lies 144 meV per atom below the crystal."]}, "run_times": {"this_property": ["Our DFT code, r²SCAN+rVV10 single point with Bader charges (6 atoms, 540 k-points): 20 s on 16 vCPUs (Intel Xeon)."]}}